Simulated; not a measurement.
{"material": "amorphous SiO₂/largely crystalline HfO₂ with an oxide layer of 50% Mg and 50% W, at 3.6×10¹⁴ cations/cm²", "family": "thinner and thicker dipole layers between amorphous silica and largely crystalline hafnia", "design": {"dopant": "Mg", "codopant": "W", "share": 50, "cations": 4}, "added_cations_1e14_per_cm2": {"Mg": 1.81, "W": 1.81}, "method": "Learned potentials made this structure. NEP89 quenched the two films, and PET-MAD relaxed them, and then, with every mass set to 25 u, melted the middle of the stack at 5000 K, held it at 3200 K for 4.5 ps, cooled it to 1400 K in 9 ps and then to 100 K, and relaxed it. r²SCAN at 500 eV (PAW, Γ point, dipole correction) then relaxed it for up to 12 steps, towards 0.12 eV/Å. Atoms tagged 0 stayed where the potentials put them, and those tagged 2 moved as one body. The undoped stacks' and crystalline oxides' values were calculated beforehand in the DFT code, with the same PAW files. A threshold shift is the vacuum step of a blank, which is the same stack with a layer of HfO₂, less this stack's. The blank's layer has as many cations as this one. What HSE06 adds to the blank is taken from a blank with eight. No cell was tested for whether bonds still join the silica to the hafnia.", "check_against_measurements": "At this dose the method failed its check. With La, Al and Y, mean shifts from the blank were 0.165 V off, where predicting no shift gives 0.166, though the three came out in the measured order. From the stack with no layer, which wasn't the check's zero, they were 0.05 V off. The measured values were interpolated or scaled from other doses, and the other elements and quantities are unchecked at this one. Measured with Mg alone, in other stacks: −0.2 V (Ritzenthaler et al., ICICDT 2015) and −0.5 V (Sato et al., VLSI Symposium 2008), both at unknown doses. No measured shift was compared for W.", "limits": "There is no silicon channel, gate metal or fixed charge, and the layer was put at the interface by hand. The potentials have no explicit long-range electrostatics. PET-MAD's energies favour large dipoles more than r²SCAN's do, so it probably exaggerates differences between layers. The slab's free faces can set its gap. The melt's height is fixed by an assumed volume for each oxide, which the added thickness mostly repeats.", "note": "This is one small glass. Its step scatters from glass to glass by 0.6 to 1.2 V, depending on the layer, so only the mean of many is a prediction. A state's shares are as the DFT code divides it among the atoms, and another division would give other shares.", "zero_of_the_shifts": "The blank only adds HfO₂ to HfO₂, which should shift nothing, yet its vacuum step lies 0.21 ± 0.05 V from that of the stack with no layer, for an unknown cause. So the zero of these shifts is unsure by about that much, and those from the blank were mostly more negative than the measured ones.", "threshold_shift_of_all_cells_V": {"mean": -0.209, "standard_error": 0.069, "cells": 128, "mean_from_the_stack_with_no_layer": 0.004}, "r2SCAN": {"vacuum_step_hafnia_less_silica_eV": -1.571, "slab_gap_eV": 3.435, "highest_filled_state_shares": {"O": 0.94, "Si": 0.0, "Hf": 0.05, "Mg": 0.0, "W": 0.0}, "lowest_empty_state_shares": {"O": 0.38, "Si": 0.0, "Hf": 0.07, "Mg": 0.01, "W": 0.54}, "threshold_shift_V": -0.027, "largest_force_left_eV_per_angstrom": 0.111, "dopants": {"Mg": {"effective_coordination_number": 4.42, "oxygen_bond_angstrom": 2.079, "share_of_its_oxygens_on_Si": 0.22, "share_of_its_oxygens_on_Hf": 0.89}, "W": {"effective_coordination_number": 4.9, "oxygen_bond_angstrom": 1.866, "share_of_its_oxygens_on_Si": 0.17, "share_of_its_oxygens_on_Hf": 0.83}}, "Si_O_Si_bridges": 44, "oxygens_on_one_Si": 8, "O_O_bonds": 0}, "structure_from_the_learned_potentials": {"cell_angstrom": [10.5, 10.5, 28.0], "elements": "O O Si O O Si O Si Si O O O Si O O O O O O O O O O Si O O O O O Si Si O Si Si O O O O Si O O O O Si Si O Si Si Si O O Si Si O Si O O O Si O O O Si O Si O O Si O O O Si O O Hf O O O Hf O Hf O O O O O O Hf O O Hf O O O O O Hf O Hf O Hf O Hf O Hf Hf O Hf Hf Hf O Hf O O Hf O O Hf O Hf O Hf O O O O O O O O Hf Hf O Hf O O O O Hf O Hf O O O O O O Mg O Mg O W O W O O", "tags": "101110010000011110111100011001100101111000100010100000101101001000011010121221211211122112111121122211222212222121212122112212211112111222211212111111111111", "positions_angstrom": [[6.934, 7.752, 11.62], [4.267, 9.809, 8.894], [2.857, 1.216, 12.186], [0.427, 1.63, 15.781], [1.678, 1.684, 13.257], [1.011, 0.326, 6.847], [6.202, 9.382, 6.974], [9.628, 10.11, 12.198], [4.406, 6.244, 7.315], [1.91, 1.123, 5.745], [3.037, 5.492, 7.706], [6.726, 3.792, 5.286], [10.164, 8.204, 6.734], [1.012, 6.255, 10.179], [9.949, 1.172, 11.827], [3.054, 10.154, 12.617], [8.625, 3.454, 11.543], [7.624, 4.59, 7.704], [2.144, 9.044, 10.368], [8.886, 9.745, 13.587], [4.683, 6.326, 16.851], [2.682, 1.042, 10.517], [8.337, 10.475, 7.964], [10.288, 6.881, 9.275], [7.386, 8.302, 9.013], [2.018, 3.962, 9.45], [8.8, 9.54, 10.934], [5.408, 3.419, 7.568], [9.9, 5.67, 8.27], [2.118, 8.986, 11.986], [6.415, 7.043, 12.999], [10.489, 1.35, 7.552], [3.357, 1.663, 6.272], [1.591, 4.826, 10.743], [8.288, 2.269, 6.632], [0.668, 3.684, 11.466], [2.87, 5.126, 11.706], [0.674, 5.866, 13.056], [8.009, 8.177, 10.51], [9.252, 4.658, 5.782], [2.946, 2.609, 7.553], [0.332, 9.541, 6.121], [2.762, 7.631, 12.484], [2.288, 4.052, 7.881], [7.985, 3.82, 6.314], [8.599, 2.178, 9.268], [7.664, 2.69, 10.488], [4.647, 9.438, 7.353], [2.766, 10.247, 9.462], [0.233, 6.815, 6.099], [1.908, 10.267, 8.071], [6.268, 4.406, 8.557], [8.918, 1.454, 7.87], [4.84, 5.424, 5.95], [9.992, 2.799, 12.1], [10.433, 8.205, 8.348], [0.571, 9.281, 12.522], [6.55, 3.781, 9.996], [7.622, 9.087, 7.627], [9.139, 7.038, 10.393], [4.16, 0.255, 6.5], [5.475, 5.844, 8.524], [0.89, 2.455, 14.482], [4.175, 7.852, 7.106], [10.364, 5.351, 6.737], [8.543, 8.26, 6.574], [1.026, 4.237, 6.88], [3.466, 6.203, 12.764], [7.526, 6.022, 13.599], [4.233, 2.712, 5.356], [6.88, 1.578, 11.341], [5.255, 3.833, 5.971], [0.457, 0.842, 18.852], [6.725, 0.752, 22.654], [6.62, 2.569, 18.449], [6.728, 4.252, 22.664], [1.473, 0.75, 22.654], [7.193, 5.115, 16.709], [2.769, 9.493, 22.285], [0.258, 9.42, 16.901], [6.147, 6.049, 18.154], [9.495, 2.5, 20.895], [5.731, 0.71, 18.973], [8.804, 8.176, 15.844], [6.135, 8.104, 14.16], [9.166, 7.752, 22.706], [6.773, 5.999, 20.702], [3.128, 7.423, 16.34], [5.456, 2.294, 16.907], [6.77, 9.502, 20.697], [1.479, 5.656, 18.546], [2.894, 4.209, 18.496], [7.776, 7.454, 18.256], [2.436, 7.554, 18.244], [6.774, 2.509, 20.7], [3.143, 5.943, 14.354], [7.936, 4.712, 14.951], [1.521, 5.996, 20.702], [2.772, 2.496, 22.288], [6.725, 7.753, 22.656], [6.69, 9.338, 18.589], [2.872, 2.122, 16.877], [8.021, 9.499, 22.281], [4.241, 9.495, 20.895], [0.107, 0.75, 21.181], [8.022, 2.498, 22.285], [9.912, 5.154, 15.313], [8.022, 5.999, 22.287], [2.77, 5.994, 22.29], [0.107, 7.749, 21.181], [3.915, 7.746, 22.712], [4.269, 0.68, 17.263], [3.92, 4.244, 22.714], [1.753, 3.795, 14.876], [5.356, 7.746, 21.184], [0.125, 8.188, 19.106], [4.244, 5.997, 20.901], [9.566, 0.909, 17.15], [1.473, 7.746, 22.657], [0.11, 4.25, 21.185], [8.596, 9.79, 18.203], [1.697, 9.513, 18.471], [9.166, 0.747, 22.706], [9.493, 9.5, 20.889], [5.929, 9.729, 16.755], [3.914, 0.741, 22.708], [1.524, 2.506, 20.701], [5.445, 7.814, 19.065], [0.407, 4.02, 19.04], [5.744, 4.296, 19.035], [7.122, 9.668, 14.983], [5.361, 4.249, 21.188], [1.224, 7.524, 15.152], [1.893, 2.442, 18.66], [2.065, 5.626, 16.577], [4.246, 2.499, 20.901], [1.52, 9.497, 20.698], [9.169, 4.247, 22.708], [5.355, 0.747, 21.182], [3.028, 0.61, 18.885], [5.962, 1.981, 13.046], [1.477, 4.249, 22.663], [6.856, 3.291, 14.177], [9.494, 5.999, 20.898], [10.004, 2.972, 13.727], [4.091, 2.186, 12.493], [5.066, 6.232, 12.581], [3.318, 4.027, 16.44], [10.196, 6.376, 17.54], [10.36, 8.958, 14.785], [3.102, 9.488, 16.766], [1.033, 5.677, 14.714], [8.312, 0.525, 15.776], [9.431, 7.982, 17.568], [8.457, 2.36, 17.916], [5.924, 0.404, 14.092]]}, "structure_after_r2SCAN": {"cell_angstrom": [10.5, 10.5, 28.0], "elements": "O O Si O O Si O Si Si O O O Si O O O O O O O O O O Si O O O O O Si Si O Si Si O O O O Si O O O O Si Si O Si Si Si O O Si Si O Si O O O Si O O O Si O Si O O Si O O O Si O O Hf O O O Hf O Hf O O O O O O Hf O O Hf O O O O O Hf O Hf O Hf O Hf O Hf Hf O Hf Hf Hf O Hf O O Hf O O Hf O Hf O Hf O O O O O O O O Hf Hf O Hf O O O O Hf O Hf O O O O O O Mg O Mg O W O W O O", "tags": "101110010000011110111100011001100101111000100010100000101101001000011010121221211211122112111121122211222212222121212122112212211112111222211212111111111111", "positions_angstrom": [[7.021, 7.898, 11.646], [4.267, 9.809, 8.894], [2.839, 1.178, 12.17], [0.561, 1.904, 15.916], [1.671, 1.524, 13.311], [1.011, 0.326, 6.847], [6.202, 9.382, 6.974], [9.735, 10.097, 12.042], [4.406, 6.244, 7.315], [1.91, 1.123, 5.745], [3.037, 5.492, 7.706], [6.726, 3.792, 5.286], [10.164, 8.204, 6.734], [1.037, 6.263, 10.141], [10.069, 1.154, 11.693], [3.129, 10.119, 12.552], [8.658, 3.411, 11.537], [7.624, 4.59, 7.704], [2.15, 9.023, 10.298], [8.942, 9.719, 13.383], [4.715, 6.064, 16.626], [2.642, 1.026, 10.506], [8.337, 10.475, 7.964], [10.288, 6.881, 9.275], [7.386, 8.302, 9.013], [1.954, 3.937, 9.43], [8.946, 9.54, 10.76], [5.408, 3.419, 7.568], [9.9, 5.67, 8.27], [2.21, 8.949, 11.905], [6.496, 7.01, 12.912], [10.489, 1.35, 7.552], [3.357, 1.663, 6.272], [1.604, 4.833, 10.724], [8.288, 2.269, 6.632], [0.718, 3.681, 11.508], [2.98, 5.099, 11.552], [0.825, 5.942, 12.814], [8.063, 8.201, 10.474], [9.252, 4.658, 5.782], [2.946, 2.609, 7.553], [0.332, 9.541, 6.121], [2.939, 7.619, 12.316], [2.288, 4.052, 7.881], [7.985, 3.82, 6.314], [8.599, 2.178, 9.268], [7.67, 2.701, 10.468], [4.647, 9.438, 7.353], [2.767, 10.249, 9.441], [0.233, 6.815, 6.099], [1.908, 10.267, 8.071], [6.268, 4.406, 8.557], [8.918, 1.454, 7.87], [4.84, 5.424, 5.95], [10.034, 2.754, 12.057], [10.433, 8.205, 8.348], [0.657, 9.24, 12.447], [6.571, 3.812, 10.004], [7.622, 9.087, 7.627], [9.137, 7.008, 10.391], [4.16, 0.255, 6.5], [5.475, 5.844, 8.524], [0.946, 2.472, 14.44], [4.175, 7.852, 7.106], [10.364, 5.351, 6.737], [8.543, 8.26, 6.574], [1.026, 4.237, 6.88], [3.61, 6.177, 12.578], [7.629, 5.972, 13.427], [4.233, 2.712, 5.356], [6.865, 1.549, 11.236], [5.255, 3.833, 5.971], [0.465, 0.761, 18.589], [6.751, 0.707, 22.294], [6.659, 2.514, 18.138], [6.754, 4.207, 22.304], [1.5, 0.705, 22.294], [7.318, 5.053, 16.463], [2.795, 9.448, 21.925], [0.308, 9.416, 16.58], [6.25, 5.976, 17.893], [9.521, 2.455, 20.535], [5.73, 0.664, 18.628], [8.878, 8.132, 15.524], [6.153, 7.986, 14.136], [9.192, 7.707, 22.346], [6.799, 5.954, 20.342], [3.259, 7.368, 16.048], [5.614, 2.224, 16.538], [6.796, 9.457, 20.337], [1.495, 5.638, 18.232], [2.897, 4.176, 18.305], [7.845, 7.415, 17.97], [2.512, 7.524, 17.922], [6.8, 2.463, 20.34], [3.29, 5.944, 14.161], [8.042, 4.608, 14.716], [1.548, 5.951, 20.342], [2.798, 2.451, 21.928], [6.752, 7.708, 22.296], [6.713, 9.293, 18.259], [3.071, 2.244, 16.536], [8.047, 9.454, 21.921], [4.268, 9.45, 20.535], [0.134, 0.705, 20.821], [8.048, 2.453, 21.925], [10.015, 5.149, 14.998], [8.048, 5.954, 21.927], [2.796, 5.949, 21.93], [0.133, 7.704, 20.821], [3.941, 7.701, 22.352], [4.32, 0.68, 16.892], [3.946, 4.199, 22.354], [1.819, 3.831, 14.503], [5.382, 7.701, 20.824], [0.188, 8.115, 18.75], [4.27, 5.951, 20.542], [9.563, 0.872, 16.943], [1.499, 7.701, 22.297], [0.136, 4.204, 20.825], [8.62, 9.742, 17.896], [1.761, 9.474, 18.126], [9.192, 0.701, 22.346], [9.519, 9.455, 20.529], [6.001, 9.717, 16.443], [3.94, 0.696, 22.348], [1.55, 2.461, 20.341], [5.478, 7.76, 18.694], [0.392, 4.007, 18.662], [5.747, 4.226, 18.69], [7.199, 9.658, 14.719], [5.387, 4.203, 20.828], [1.378, 7.503, 14.953], [1.838, 2.432, 18.201], [2.168, 5.556, 16.31], [4.272, 2.454, 20.541], [1.546, 9.452, 20.338], [9.195, 4.202, 22.348], [5.381, 0.701, 20.822], [3.011, 0.622, 18.46], [5.918, 1.965, 12.909], [1.503, 4.204, 22.303], [6.841, 3.264, 13.996], [9.52, 5.954, 20.538], [9.992, 2.829, 13.702], [4.024, 2.203, 12.458], [5.204, 6.183, 12.37], [3.712, 4.171, 16.432], [10.228, 6.336, 17.171], [10.475, 8.883, 14.518], [3.194, 9.441, 16.427], [1.154, 5.652, 14.476], [8.385, 0.558, 15.484], [9.471, 7.94, 17.247], [8.511, 2.33, 17.709], [5.93, 0.317, 13.835]]}, "run_times": ["melt and quench of 2 cells with the learned potential PET-MAD, 64 runs (156 atoms): 2,168 to 6,032 s each on 4 vCPUs (AMD EPYC, Intel Xeon).", "r²SCAN relaxation, 128 runs (156 atoms): 76 to 901 s each on 16 vCPUs (AMD EPYC, Intel Xeon).", "HSE06 single point, 4 runs (156 atoms): 387 to 695 s each on 16 vCPUs (AMD EPYC)."]}